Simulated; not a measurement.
{"series": "Core levels of the products of the adsorption of BCl3 on bare oxides", "what_changes": "the oxide", "about": "These values are gathered from the members' own records, and the series may have further members that aren't given here. A pair of members is compared in the methods that have both. The methods disagree on it if two put it in opposite orders, each by more than any stated margin, and it's otherwise too close to tell if one is within that margin. Signs are counted likewise. A percentage is null where the mean size is within the margin. Agreement between methods doesn't show that they're right.", "quantities": [{"quantity": "B 1s binding energy from the clean face's vacuum level, in eV", "methods_and_checks": ["Plane-wave PAW DFT in VASP 6.6.1, as the difference of total energies with and without a core hole, corrected on a surface for the hole's periodic images. Each functional takes the same structure, which r²SCAN+rVV10 in our DFT code relaxed, mostly from a learned potential's proposal. Each element's binding energies are tied to one measured line, so the functionals' agreement on their size shows little, and it's their changes between members that test them. The runs have a frozen core, and on our test molecules r²SCAN's 2p shifts of Al, Si, P and S were on average 6 to 7% larger than all-electron PySCF's, by up to 0.6 eV, and some metals' were off by as large a share or more. A small shift whose initial- and final-state parts nearly cancel can be off by a larger one. A member with unlike atoms of an element gives the sort that its note names. Unless the quantity names an element, that atom can be of another element from one member to the next, as the one that binds comes first. Outside metals each face has its own zero, its vacuum level, so a change of binding energy between faces includes that of their potentials, and spectra wouldn't show it as it stands. Members can differ in their site and coverage, and their own records have the known errors."], "members": [{"member": "bare α-Al₂O₃(0001)", "note": "1s of B in BCl2, bonded to 2 Cl, and to 2 O of the surface; its sort is unchecked against measurements", "r²SCAN": 198.65, "HSE06": 198.6, "PBEsol": 198.64}, {"member": "bare wurtzite ZnO(10-10)", "note": "1s of B in BCl2, bonded to 2 Cl, and to O of the surface; its own record has a doubt; its sort is unchecked against measurements. Its energy was slow to settle, probably as electrons drifted into a level that the hole pulls down, so every functional's value may include some or all of that transfer.", "r²SCAN": 198.5, "HSE06": 198.62, "PBEsol": 198.39}, {"member": "bare β-Ga₂O₃(010)", "note": "1s of B in BCl2, bonded to 2 Cl, and to 2 O of the surface; its sort is unchecked against measurements", "r²SCAN": 199.32, "HSE06": 199.28, "PBEsol": 199.27}, {"member": "bare bixbyite In₂O₃(111)", "note": "1s of B in BCl2, bonded to 2 Cl, and to O of the surface; its sort is unchecked against measurements", "r²SCAN": 197.88, "HSE06": 197.85, "PBEsol": 197.84}], "agreement": {"margin": 0.1, "all methods": {"on_each_member's_sign": {"agree": 4, "disagree": 0}, "on_each_pair's_order": {"agree": 5, "disagree": 0, "too_close_to_tell": 1}}, "HSE06 against r²SCAN": {"on_each_member's_sign": {"agree": 4, "disagree": 0}, "on_each_pair's_order": {"agree": 5, "disagree": 0, "too_close_to_tell": 1}, "mean_difference": 0.0, "mean_absolute_difference_as_percent_of_the_mean_size": 0.0, "mean_absolute_difference_in_changes_between_members_as_percent_of_their_mean_size": 11.6}, "PBEsol against r²SCAN": {"on_each_member's_sign": {"agree": 4, "disagree": 0}, "on_each_pair's_order": {"agree": 6, "disagree": 0}, "mean_difference": -0.0525, "mean_absolute_difference_as_percent_of_the_mean_size": 0.0, "mean_absolute_difference_in_changes_between_members_as_percent_of_their_mean_size": 6.9}}}, {"quantity": "shift from free BCl3's B bonded to 3 Cl, in eV", "methods_and_checks": ["Plane-wave PAW DFT in VASP 6.6.1, as the difference of total energies with and without a core hole, corrected on a surface for the hole's periodic images. Each functional takes the same structure, which r²SCAN+rVV10 in our DFT code relaxed, mostly from a learned potential's proposal. Each element's binding energies are tied to one measured line, so the functionals' agreement on their size shows little, and it's their changes between members that test them. The runs have a frozen core, and on our test molecules r²SCAN's 2p shifts of Al, Si, P and S were on average 6 to 7% larger than all-electron PySCF's, by up to 0.6 eV, and some metals' were off by as large a share or more. A small shift whose initial- and final-state parts nearly cancel can be off by a larger one. A member with unlike atoms of an element gives the sort that its note names. Unless the quantity names an element, that atom can be of another element from one member to the next, as the one that binds comes first. Outside metals each face has its own zero, its vacuum level, so a change of binding energy between faces includes that of their potentials, and spectra wouldn't show it as it stands. Members can differ in their site and coverage, and their own records have the known errors."], "members": [{"member": "bare α-Al₂O₃(0001)", "note": "1s of B in BCl2, bonded to 2 Cl, and to 2 O of the surface; counted from free BCl3's B bonded to 3 Cl; its sort is unchecked against measurements", "r²SCAN": -1.33, "HSE06": -1.38, "PBEsol": -1.34}, {"member": "bare wurtzite ZnO(10-10)", "note": "1s of B in BCl2, bonded to 2 Cl, and to O of the surface; counted from free BCl3's B bonded to 3 Cl; its own record has a doubt; its sort is unchecked against measurements. Its energy was slow to settle, probably as electrons drifted into a level that the hole pulls down, so every functional's value may include some or all of that transfer.", "r²SCAN": -1.48, "HSE06": -1.36, "PBEsol": -1.59}, {"member": "bare β-Ga₂O₃(010)", "note": "1s of B in BCl2, bonded to 2 Cl, and to 2 O of the surface; counted from free BCl3's B bonded to 3 Cl; its sort is unchecked against measurements", "r²SCAN": -0.66, "HSE06": -0.7, "PBEsol": -0.71}, {"member": "bare bixbyite In₂O₃(111)", "note": "1s of B in BCl2, bonded to 2 Cl, and to O of the surface; counted from free BCl3's B bonded to 3 Cl; its sort is unchecked against measurements", "r²SCAN": -2.1, "HSE06": -2.13, "PBEsol": -2.14}], "agreement": {"margin": 0.1, "all methods": {"on_each_member's_sign": {"agree": 4, "disagree": 0}, "on_each_pair's_order": {"agree": 5, "disagree": 0, "too_close_to_tell": 1}}, "HSE06 against r²SCAN": {"on_each_member's_sign": {"agree": 4, "disagree": 0}, "on_each_pair's_order": {"agree": 5, "disagree": 0, "too_close_to_tell": 1}, "mean_difference": 0.0, "mean_absolute_difference_as_percent_of_the_mean_size": 4.3, "mean_absolute_difference_in_changes_between_members_as_percent_of_their_mean_size": 11.6}, "PBEsol against r²SCAN": {"on_each_member's_sign": {"agree": 4, "disagree": 0}, "on_each_pair's_order": {"agree": 6, "disagree": 0}, "mean_difference": -0.0525, "mean_absolute_difference_as_percent_of_the_mean_size": 3.8, "mean_absolute_difference_in_changes_between_members_as_percent_of_their_mean_size": 6.9}}}, {"quantity": "Cl 2p3/2 binding energy from the clean face's vacuum level, in eV", "methods_and_checks": ["Plane-wave PAW DFT in VASP 6.6.1, as the difference of total energies with and without a core hole, corrected on a surface for the hole's periodic images. Each functional takes the same structure, which r²SCAN+rVV10 in our DFT code relaxed, mostly from a learned potential's proposal. Each element's binding energies are tied to one measured line, so the functionals' agreement on their size shows little, and it's their changes between members that test them. The runs have a frozen core, and on our test molecules r²SCAN's 2p shifts of Al, Si, P and S were on average 6 to 7% larger than all-electron PySCF's, by up to 0.6 eV, and some metals' were off by as large a share or more. A small shift whose initial- and final-state parts nearly cancel can be off by a larger one. A member with unlike atoms of an element gives the sort that its note names. Unless the quantity names an element, that atom can be of another element from one member to the next, as the one that binds comes first. Outside metals each face has its own zero, its vacuum level, so a change of binding energy between faces includes that of their potentials, and spectra wouldn't show it as it stands. Members can differ in their site and coverage, and their own records have the known errors."], "members": [{"member": "bare α-Al₂O₃(0001)", "note": "2p3/2 of Cl in BCl2, bonded to B, and to Al of the surface; its sort is unchecked against measurements", "r²SCAN": 204.91, "HSE06": 204.89, "PBEsol": 204.92}, {"member": "bare wurtzite ZnO(10-10)", "note": "2p3/2 of Cl, bonded to 2 Zn of the surface; its sort is unchecked against measurements", "r²SCAN": 203.77, "HSE06": 203.74, "PBEsol": 203.8}, {"member": "bare β-Ga₂O₃(010)", "note": "2p3/2 of Cl, bonded to 2 Ga of the surface; its sort is unchecked against measurements", "r²SCAN": 205.18, "HSE06": 205.2, "PBEsol": 205.19}, {"member": "bare bixbyite In₂O₃(111)", "note": "2p3/2 of Cl, bonded to 2 In of the surface; its sort is unchecked against measurements", "r²SCAN": 203.51, "HSE06": 203.47, "PBEsol": 203.52}], "agreement": {"margin": 0.1, "all methods": {"on_each_member's_sign": {"agree": 4, "disagree": 0}, "on_each_pair's_order": {"agree": 6, "disagree": 0}}, "HSE06 against r²SCAN": {"on_each_member's_sign": {"agree": 4, "disagree": 0}, "on_each_pair's_order": {"agree": 6, "disagree": 0}, "mean_difference": -0.0175, "mean_absolute_difference_as_percent_of_the_mean_size": 0.0, "mean_absolute_difference_in_changes_between_members_as_percent_of_their_mean_size": 3.1}, "PBEsol against r²SCAN": {"on_each_member's_sign": {"agree": 4, "disagree": 0}, "on_each_pair's_order": {"agree": 6, "disagree": 0}, "mean_difference": 0.015, "mean_absolute_difference_as_percent_of_the_mean_size": 0.0, "mean_absolute_difference_in_changes_between_members_as_percent_of_their_mean_size": 1.0}}}, {"quantity": "shift from free BCl3's Cl bonded to B, in eV", "methods_and_checks": ["Plane-wave PAW DFT in VASP 6.6.1, as the difference of total energies with and without a core hole, corrected on a surface for the hole's periodic images. Each functional takes the same structure, which r²SCAN+rVV10 in our DFT code relaxed, mostly from a learned potential's proposal. Each element's binding energies are tied to one measured line, so the functionals' agreement on their size shows little, and it's their changes between members that test them. The runs have a frozen core, and on our test molecules r²SCAN's 2p shifts of Al, Si, P and S were on average 6 to 7% larger than all-electron PySCF's, by up to 0.6 eV, and some metals' were off by as large a share or more. A small shift whose initial- and final-state parts nearly cancel can be off by a larger one. A member with unlike atoms of an element gives the sort that its note names. Unless the quantity names an element, that atom can be of another element from one member to the next, as the one that binds comes first. Outside metals each face has its own zero, its vacuum level, so a change of binding energy between faces includes that of their potentials, and spectra wouldn't show it as it stands. Members can differ in their site and coverage, and their own records have the known errors."], "members": [{"member": "bare α-Al₂O₃(0001)", "note": "2p3/2 of Cl in BCl2, bonded to B, and to Al of the surface; counted from free BCl3's Cl bonded to B; its sort is unchecked against measurements", "r²SCAN": -1.96, "HSE06": -2.0, "PBEsol": -1.95}, {"member": "bare wurtzite ZnO(10-10)", "note": "2p3/2 of Cl, bonded to 2 Zn of the surface; counted from free BCl3's Cl bonded to B; its sort is unchecked against measurements", "r²SCAN": -3.11, "HSE06": -3.15, "PBEsol": -3.07}, {"member": "bare β-Ga₂O₃(010)", "note": "2p3/2 of Cl, bonded to 2 Ga of the surface; counted from free BCl3's Cl bonded to B; its sort is unchecked against measurements", "r²SCAN": -1.69, "HSE06": -1.69, "PBEsol": -1.68}, {"member": "bare bixbyite In₂O₃(111)", "note": "2p3/2 of Cl, bonded to 2 In of the surface; counted from free BCl3's Cl bonded to B; its sort is unchecked against measurements", "r²SCAN": -3.36, "HSE06": -3.42, "PBEsol": -3.35}], "agreement": {"margin": 0.1, "all methods": {"on_each_member's_sign": {"agree": 4, "disagree": 0}, "on_each_pair's_order": {"agree": 6, "disagree": 0}}, "HSE06 against r²SCAN": {"on_each_member's_sign": {"agree": 4, "disagree": 0}, "on_each_pair's_order": {"agree": 6, "disagree": 0}, "mean_difference": -0.035, "mean_absolute_difference_as_percent_of_the_mean_size": 1.4, "mean_absolute_difference_in_changes_between_members_as_percent_of_their_mean_size": 2.9}, "PBEsol against r²SCAN": {"on_each_member's_sign": {"agree": 4, "disagree": 0}, "on_each_pair's_order": {"agree": 6, "disagree": 0}, "mean_difference": 0.0175, "mean_absolute_difference_as_percent_of_the_mean_size": 0.7, "mean_absolute_difference_in_changes_between_members_as_percent_of_their_mean_size": 1.5}}}, {"quantity": "shift from the substrate's own line, of a surface atom that the species has changed, in eV", "methods_and_checks": ["Plane-wave PAW DFT in VASP 6.6.1, as the difference of total energies with and without a core hole, corrected on a surface for the hole's periodic images. Each functional takes the same structure, which r²SCAN+rVV10 in our DFT code relaxed, mostly from a learned potential's proposal. Each element's binding energies are tied to one measured line, so the functionals' agreement on their size shows little, and it's their changes between members that test them. The runs have a frozen core, and on our test molecules r²SCAN's 2p shifts of Al, Si, P and S were on average 6 to 7% larger than all-electron PySCF's, by up to 0.6 eV, and some metals' were off by as large a share or more. A small shift whose initial- and final-state parts nearly cancel can be off by a larger one. A member with unlike atoms of an element gives the sort that its note names. Unless the quantity names an element, that atom can be of another element from one member to the next, as the one that binds comes first. Outside metals each face has its own zero, its vacuum level, so a change of binding energy between faces includes that of their potentials, and spectra wouldn't show it as it stands. Members can differ in their site and coverage, and their own records have the known errors."], "members": [{"member": "bare α-Al₂O₃(0001)", "note": "1s of surface O bonded to 2 Al, and to B of the species; its sort is unchecked against measurements", "r²SCAN": 1.48, "HSE06": 1.49, "PBEsol": 1.4}, {"member": "bare wurtzite ZnO(10-10)", "note": "2p3/2 of surface Zn bonded to 3 O, and to Cl of the species; the mean of 1 at 0.30 and 2 at 0.68 in r²SCAN; its sort is unchecked against measurements", "r²SCAN": 0.55, "HSE06": 0.57, "PBEsol": 0.53}, {"member": "bare β-Ga₂O₃(010)", "note": "2p3/2 of surface Ga bonded to 3 O, and to Cl of the species; the mean of 2 at 0.09 and 1 at 1.07 in r²SCAN; its sort is unchecked against measurements", "r²SCAN": 0.42, "HSE06": 0.41, "PBEsol": 0.44}, {"member": "bare bixbyite In₂O₃(111)", "note": "3d5/2 of surface In bonded to 5 O, and to Cl of the species; its sort is unchecked against measurements", "r²SCAN": 0.29, "HSE06": 0.29, "PBEsol": 0.28}], "agreement": {"margin": 0.1, "all methods": {"on_each_member's_sign": {"agree": 4, "disagree": 0}, "on_each_pair's_order": {"agree": 5, "disagree": 0, "too_close_to_tell": 1}}, "HSE06 against r²SCAN": {"on_each_member's_sign": {"agree": 4, "disagree": 0}, "on_each_pair's_order": {"agree": 6, "disagree": 0}, "mean_difference": 0.005, "mean_absolute_difference_as_percent_of_the_mean_size": 1.5, "mean_absolute_difference_in_changes_between_members_as_percent_of_their_mean_size": 2.7}, "PBEsol against r²SCAN": {"on_each_member's_sign": {"agree": 4, "disagree": 0}, "on_each_pair's_order": {"agree": 5, "disagree": 0, "too_close_to_tell": 1}, "mean_difference": -0.0225, "mean_absolute_difference_as_percent_of_the_mean_size": 4.7, "mean_absolute_difference_in_changes_between_members_as_percent_of_their_mean_size": 8.4}}}]}